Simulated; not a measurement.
{"formula": "ScCo4In", "space_group": "F-43m", "property": "electric field gradients and quadrupole couplings", "method": {"name": "r²SCAN", "program": "dft", "known_error": "In our tests on 74 crystals, none a known magnet or with a U, 83 quadrupole couplings lay typically 10% from the measured ones, but small ones can be far off, and in four salts with nearly degenerate d orbitals Fe's Mössbauer splittings were mostly 1.6 to 3 times too large."}, "notes": ["The gradients are for atoms at rest. Vzz is the tensor's principal value of largest size. A coupling is the size of eQVzz/h, for the isotope's tabulated quadrupole moment Q (Stone, IAEA, INDC(NDS)-0833, 2021).", "Spin–orbit coupling is left out, which can move the gradients at and beside In. In our tests it moved some heavy elements' by next to nothing, and Bi's in Bi₂Se₃ by over half.", "The gradients are those of the magnetic state, whose order, uneven filling of the orbitals or slight distortion can give a site a gradient or an asymmetry that the structure's symmetry forbids. Where it makes a site's atoms differ, the largest is given. An NQR line leaves out the hyperfine field of that order, which would split it.", "The remaining notes are on the crystal's structure and ground state.", "r²SCAN puts the magnetic metals Cr, Fe and Co too low in energy beside many of their compounds, so one that has been made can seem unstable, most of all where that element is among its competing phases.", "r²SCAN can give a metal moments that are too large, or that the real one lacks, and can choose the wrong order."], "values": {"sites": {"Sc": {"Vzz_1e21_V_per_m2": 0.0}, "Co": {"Vzz_1e21_V_per_m2": -2.96, "asymmetry": 0.0, "Vzz_axis": "along ⟨111⟩", "isotope": "59Co", "quadrupole_coupling_size_MHz": 30.0, "highest_NQR_line_MHz": 6.44}, "In": {"Vzz_1e21_V_per_m2": 0.0}}}, "structure": {"cell": {"a": 6.929}, "sites": [["Sc", "4a", 0, 0, 0], ["Co", "16e", 0.6258, 0.6258, 0.6258], ["In", "4c", 0.25, 0.25, 0.25]], "relaxed_in": "r²SCAN", "starting_structure": "a calculated one from the Alexandria database"}, "ground_state": {"method": "r²SCAN", "program": "dft", "energy_above_hull_meV_per_atom": 7, "magnetic_order": "ferromagnetic"}, "notes_on_the_results": {"notes": ["Among the atoms of Co, Vzz lies along 4 different directions.", "By Löwdin's projections, Co's d orbitals hold 7.76 electrons, and dxy + dx²−y² − (dxz + dyz)/2 − dz² is +0.12, with z along the axis of Vzz. These counts move charge from anions to cations, so they compare only between sites with like neighbours, and to about 0.03 electron. A positive imbalance makes Vzz more positive, but uneven p orbitals, which aren't counted, often outweigh it."]}, "run_times": {"this_property": ["r²SCAN single point with electric field gradients (6 atoms, 17×17×17 k-mesh, spin-polarised): 53 s on 16 vCPUs (Intel Xeon).", "r²SCAN single point with electric field gradients (6 atoms, 13×13×13 k-mesh, spin-polarised): 98 s on 4 vCPUs (Intel Xeon).", "r²SCAN single point (6 atoms, 1,024 k-points, spin-polarised): 60 s on 4 vCPUs (Intel Xeon).", "Together these used 25 vCPU-minutes."]}}